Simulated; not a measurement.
{"formula": "Ti2NbRh", "space_group": "P4/mmm", "property": "Bader charges", "method": {"name": "r²SCAN, with Bader's analysis of the density", "program": "our DFT code", "known_error": "In our tests on over 100 crystals, our DFT code's and VASP's mean charges of an element differed by 0.01 e in the median, and by about 0.3 e at most, in perchlorates, where our DFT code's match a calculation with all the electrons."}, "notes": ["A Bader charge is not an oxidation state: in a salt it's usually smaller, and in an alloy it also counts how the atoms share the space.", "Our own script averages the atoms' charges, and gives any maximum of the density on a bond between two like atoms of a non-metal or metalloid to those atoms.", "Electrons between the atoms, as in an electride, count as an atom's unless the density has a maximum there."], "values": {"mean_charges_e": {"Ti": 1.12, "Nb": -0.65, "Rh": -1.58}, "mean_basin_volumes_Å3": {"Ti": 10.9, "Nb": 20.8, "Rh": 21.2}}, "structure": {"cell": {"a": 3.112, "c": 6.586}, "sites": [["Ti", "2g", 0, 0, 0.2633], ["Nb", "1c", 0.5, 0.5, 0], ["Rh", "1d", 0.5, 0.5, 0.5]], "relaxed_in": "r²SCAN", "starting_structure": "a calculated one from the Alexandria database"}, "ground_state": {"method": "r²SCAN", "program": "our DFT code", "energy_above_hull_meV_per_atom": 49, "magnetic_order": "none"}, "run_times": {"this_property": ["Our DFT code, r²SCAN single point with Bader charges (4 atoms, 3,150 k-points): 16 s on 4 vCPUs (AMD EPYC)."]}}